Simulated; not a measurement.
{"series": "Core levels after adsorption of the hydrides of group 15 on bare Rh(111)", "what_changes": "the element", "about": "These values are gathered from the members' own records, and the series may have further members that aren't given here. A pair of members is compared in the methods that have both. The methods disagree on it if two put it in opposite orders, each by more than any stated margin, and it's otherwise too close to tell if one is within that margin. Signs are counted likewise. A percentage is null where the mean size is within the margin. Agreement between methods doesn't show that they're right.", "quantities": [{"quantity": "shift of the named atom's line from the free molecule's, in eV", "methods_and_checks": ["Plane-wave PAW DFT in VASP 6.6.1, as the difference of total energies with and without a core hole, corrected on a surface for the hole's periodic images. Each functional takes the same structure, which r²SCAN+rVV10 in our DFT code relaxed, mostly from a learned potential's proposal. Each element's binding energies are tied to one measured line, so the functionals' agreement on their size shows little, and it's their changes between members that test them. The runs have a frozen core, and on our test molecules r²SCAN's 2p shifts of Al, Si, P and S were on average 6 to 7% larger than all-electron PySCF's, by up to 0.6 eV, and some metals' were off by as large a share or more. A small shift whose initial- and final-state parts nearly cancel can be off by a larger one. A member with unlike atoms of an element gives the sort that its note names. Unless the quantity names an element, that atom can be of another element from one member to the next, as the one that binds comes first. Outside metals each face has its own zero, its vacuum level, so a change of binding energy between faces includes that of their potentials, and spectra wouldn't show it as it stands. Members can differ in their site and coverage, and their own records have the known errors."], "members": [{"member": "NH3", "note": "1s of N in NH3, bonded to 3 H, and to Rh of the surface; counted from free NH3's N bonded to 3 H", "r²SCAN": -0.35, "RPBE": -0.54, "PBEsol": -0.31}, {"member": "PH3", "note": "2p3/2 of P in PH3, bonded to 3 H, and to Rh of the surface; counted from free PH3's P bonded to 3 H; its sort is unchecked against measurements", "r²SCAN": -1.18, "RPBE": -1.38, "PBEsol": -1.16}, {"member": "AsH3", "note": "3d5/2 of As in AsH3, bonded to 3 H, and to Rh of the surface; counted from free AsH3's As bonded to 3 H; its sort is unchecked against measurements", "r²SCAN": -1.29, "RPBE": -1.47, "PBEsol": -1.25}], "agreement": {"margin": 0.1, "all methods": {"on_each_member's_sign": {"agree": 3, "disagree": 0}, "on_each_pair's_order": {"agree": 2, "disagree": 0, "too_close_to_tell": 1}}, "RPBE against r²SCAN": {"on_each_member's_sign": {"agree": 3, "disagree": 0}, "on_each_pair's_order": {"agree": 2, "disagree": 0, "too_close_to_tell": 1}, "mean_difference": -0.19, "mean_absolute_difference_as_percent_of_the_mean_size": 20.2, "mean_absolute_difference_in_changes_between_members_as_percent_of_their_mean_size": 2.1}, "PBEsol against r²SCAN": {"on_each_member's_sign": {"agree": 3, "disagree": 0}, "on_each_pair's_order": {"agree": 2, "disagree": 0, "too_close_to_tell": 1}, "mean_difference": 0.0333, "mean_absolute_difference_as_percent_of_the_mean_size": 3.5, "mean_absolute_difference_in_changes_between_members_as_percent_of_their_mean_size": 2.1}}}, {"quantity": "shift from the substrate's own line, of a surface atom that the species has changed, in eV", "methods_and_checks": ["Plane-wave PAW DFT in VASP 6.6.1, as the difference of total energies with and without a core hole, corrected on a surface for the hole's periodic images. Each functional takes the same structure, which r²SCAN+rVV10 in our DFT code relaxed, mostly from a learned potential's proposal. Each element's binding energies are tied to one measured line, so the functionals' agreement on their size shows little, and it's their changes between members that test them. The runs have a frozen core, and on our test molecules r²SCAN's 2p shifts of Al, Si, P and S were on average 6 to 7% larger than all-electron PySCF's, by up to 0.6 eV, and some metals' were off by as large a share or more. A small shift whose initial- and final-state parts nearly cancel can be off by a larger one. A member with unlike atoms of an element gives the sort that its note names. Unless the quantity names an element, that atom can be of another element from one member to the next, as the one that binds comes first. Outside metals each face has its own zero, its vacuum level, so a change of binding energy between faces includes that of their potentials, and spectra wouldn't show it as it stands. Members can differ in their site and coverage, and their own records have the known errors."], "members": [{"member": "NH3", "note": "3d5/2 of surface Rh bonded to 9 Rh, and to N of the species", "r²SCAN": -0.04, "RPBE": -0.08, "PBEsol": -0.08}, {"member": "PH3", "note": "3d5/2 of surface Rh bonded to 9 Rh, and to P of the species; its sort is unchecked against measurements", "r²SCAN": 0.11, "RPBE": 0.05, "PBEsol": 0.01}, {"member": "AsH3", "note": "3d5/2 of surface Rh bonded to 9 Rh, and to As of the species; its sort is unchecked against measurements", "r²SCAN": -0.02, "RPBE": -0.06, "PBEsol": -0.08}], "agreement": {"margin": 0.1, "all methods": {"on_each_member's_sign": {"agree": 0, "disagree": 0, "too_close_to_tell": 3}, "on_each_pair's_order": {"agree": 0, "disagree": 0, "too_close_to_tell": 3}}, "RPBE against r²SCAN": {"on_each_member's_sign": {"agree": 0, "disagree": 0, "too_close_to_tell": 3}, "on_each_pair's_order": {"agree": 2, "disagree": 0, "too_close_to_tell": 1}, "mean_difference": -0.0467, "mean_absolute_difference_as_percent_of_the_mean_size": null, "mean_absolute_difference_in_changes_between_members_as_percent_of_their_mean_size": null}, "PBEsol against r²SCAN": {"on_each_member's_sign": {"agree": 0, "disagree": 0, "too_close_to_tell": 3}, "on_each_pair's_order": {"agree": 0, "disagree": 0, "too_close_to_tell": 3}, "mean_difference": -0.0667, "mean_absolute_difference_as_percent_of_the_mean_size": null, "mean_absolute_difference_in_changes_between_members_as_percent_of_their_mean_size": null}}}]}